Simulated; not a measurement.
{"material": "amorphous SiO₂/largely crystalline HfO₂ with an oxide layer of Tb", "family": "dipole layers between amorphous silica and largely crystalline hafnia", "design": {"dopant": "Tb", "codopant": null, "share": 50}, "added_cations_1e14_per_cm2": {"Tb": 7.26}, "method": "Learned potentials made this structure. NEP89 quenched the two films, and PET-MAD relaxed them, and then, with every mass set to 25 u, melted the middle of the stack at 5000 K, held it at 3200 K for 4.5 ps, cooled it to 1400 K in 9 ps and then to 100 K, and relaxed it. r²SCAN in our DFT code at 500 eV (PAW, Γ point, dipole correction) then relaxed it for up to 12 steps, towards 0.12 eV/Å. Atoms tagged 0 stayed where the potentials put them, and those tagged 2 moved as one body. The undoped stacks' and crystalline oxides' values were calculated beforehand in our DFT code, with the same PAW files. A threshold shift is the vacuum step of a blank, which is the same stack with a layer of HfO₂, less this stack's. The learned potential is poor for open 4f shells, so it melted Y in place of Tb, and only the DFT relaxation tells the two apart. There Tb is trivalent, with its 4f electrons held in the core, so their levels are left out of the gap.", "check_against_measurements": "This method missed its check: for six elements, differences between mean shifts were 0.32 V off, where 0.25 was allowed and predicting no change gives 0.44. That supports a large change's direction, and not its size. The other quantities are unchecked. No measured shift was compared for Tb.", "limits": "There is no silicon channel, gate metal or fixed charge, and the layer was put at the interface by hand. The potentials have no explicit long-range electrostatics. PET-MAD's energies favour large dipoles more than r²SCAN's do, so it probably exaggerates differences between layers. The slab's free faces can set its gap. The melt's height is fixed by an assumed volume for each oxide, which the added thickness mostly repeats.", "note": "This is one small glass. Its step scatters from glass to glass by 0.6 to 1.2 V, depending on the layer, so only the mean of many is a prediction. A state's shares are as our DFT code divides it among the atoms, and another division would give other shares.", "caution": "Some of these results are doubtful; see the notes after them.", "zero_of_the_shifts": "The blank only adds HfO₂ to HfO₂, which should shift nothing, yet its vacuum step lies 0.26 ± 0.05 V from that of the stack with no layer, for an unknown cause. So the zero of these shifts is unsure by about that much, and those from the blank were mostly more negative than the measured ones.", "threshold_shift_of_all_cells_V": {"mean": -0.387, "standard_error": 0.08, "cells": 128, "mean_from_the_stack_with_no_layer": -0.123}, "r2SCAN": {"vacuum_step_hafnia_less_silica_eV": -2.052, "slab_gap_eV": 3.424, "highest_filled_state_shares": {"O": 0.96, "Si": 0.02, "Hf": 0.0, "Tb": 0.02}, "lowest_empty_state_shares": {"O": 0.4, "Si": 0.0, "Hf": 0.6, "Tb": 0.0}, "threshold_shift_V": 1.136, "largest_force_left_eV_per_angstrom": 0.104, "dopants": {"Tb": {"effective_coordination_number": 5.21, "oxygen_bond_angstrom": 2.279, "share_of_its_oxygens_on_Si": 0.66, "share_of_its_oxygens_on_Hf": 0.34}}, "Si_O_Si_bridges": 39, "oxygens_on_one_Si": 18, "O_O_bonds": 0}, "structure_from_the_learned_potentials": {"cell_angstrom": [10.5, 10.5, 30.0], "elements": "O O O O O O O O O O Si O O Si O Si O Si Si Si O O Si O Si Si O O O O O O O O O Si Si Si Si O O O O Si Si Si Si O O O O O O Si O Si Si Si O Si Si O O O Si O O O O O O O O O Hf O O Hf O O O O Hf Hf O Hf Hf O O O O O O O Hf Hf Hf O O O Hf O O O O Hf O O O O O Hf Hf O O O O Hf O O O Hf Hf O O Hf Hf O O O Hf O Hf O O Hf Hf O Hf O Hf O O O O O O O Tb Tb Tb O O Tb Tb O O O Tb O O Tb O Tb", "tags": "11111101011001100110110011000111111010000000110010101101010001010100000021221212222211112112111112211221111222121222221121212211222221111121221111111111111111111111", "positions_angstrom": [[1.416, 7.846, 19.464], [6.568, 9.149, 12.98], [9.602, 9.704, 11.181], [1.233, 0.619, 10.515], [9.426, 4.41, 11.497], [1.169, 3.091, 14.803], [4.453, 9.65, 7.12], [8.729, 2.103, 14.289], [8.537, 1.467, 6.672], [9.238, 6.998, 10.971], [5.417, 9.174, 11.794], [7.376, 3.233, 5.359], [0.946, 4.693, 7.36], [1.081, 3.632, 16.351], [5.719, 0.05, 10.922], [6.876, 3.673, 9.282], [5.668, 2.308, 6.884], [4.011, 2.518, 12.652], [1.784, 2.177, 10.715], [7.638, 4.477, 6.4], [7.392, 4.83, 10.301], [6.976, 2.136, 9.858], [7.037, 1.801, 6.144], [3.736, 7.984, 9.179], [1.489, 3.748, 13.328], [10.425, 10.301, 9.911], [4.227, 7.091, 6.772], [0.634, 2.072, 6.952], [2.06, 8.692, 7.254], [0.356, 0.302, 14.314], [2.578, 3.751, 16.981], [3.993, 6.009, 10.879], [8.335, 10.066, 14.661], [1.047, 2.755, 12.067], [3.918, 9.013, 12.359], [10.15, 5.696, 7.384], [9.967, 8.199, 11.784], [1.544, 3.213, 7.69], [5.978, 0.838, 9.531], [6.539, 0.26, 5.767], [0.088, 8.867, 9.086], [5.784, 6.479, 8.749], [7.687, 3.846, 7.898], [4.573, 2.698, 8.009], [7.808, 8.723, 13.892], [4.813, 7.006, 9.955], [0.469, 8.68, 7.504], [9.09, 5.178, 6.259], [5.815, 7.933, 10.839], [5.279, 3.87, 8.924], [3.563, 1.253, 13.612], [10.352, 9.984, 6.728], [3.366, 2.202, 11.156], [9.456, 0.752, 14.893], [9.738, 0.863, 8.859], [2.574, 7.482, 15.483], [5.798, 6.813, 7.142], [8.981, 5.49, 10.414], [4.536, 1.378, 8.965], [9.944, 0.983, 7.258], [3.575, 8.362, 7.59], [2.997, 7.153, 17.068], [6.461, 5.6, 6.313], [1.005, 7.467, 15.191], [6.073, 9.755, 6.983], [10.325, 4.663, 16.369], [9.519, 5.755, 8.877], [6.605, 8.215, 6.831], [3.15, 3.108, 7.349], [6.627, 10.364, 8.399], [1.504, 2.949, 9.277], [10.481, 7.232, 6.987], [4.636, 1.438, 22.824], [8.111, 4.713, 14.539], [1.134, 8.159, 24.214], [1.132, 9.413, 22.631], [8.088, 0.158, 18.8], [6.383, 5.574, 23.113], [5.989, 10.071, 16.073], [1.136, 6.687, 22.826], [6.382, 4.199, 24.584], [8.13, 9.415, 22.631], [9.884, 5.576, 23.114], [4.636, 2.907, 24.215], [6.337, 7.876, 17.746], [1.079, 4.13, 20.555], [9.804, 1.432, 18.688], [9.847, 5.375, 20.957], [8.133, 6.69, 22.823], [9.521, 8.266, 20.104], [4.566, 2.654, 18.761], [1.137, 4.161, 22.634], [6.415, 0.225, 21.061], [10.022, 2.86, 20.215], [2.838, 6.458, 18.939], [1.062, 9.572, 20.41], [2.696, 2.039, 18.125], [2.886, 1.76, 24.641], [2.883, 4.2, 24.592], [9.448, 7.449, 17.261], [8.161, 4.094, 20.359], [9.879, 1.761, 24.641], [2.886, 7.011, 24.641], [6.343, 5.314, 20.977], [2.587, 2.895, 20.121], [6.203, 6.688, 19.295], [1.065, 5.342, 18.906], [6.383, 9.451, 24.589], [8.134, 1.442, 22.815], [4.634, 6.689, 22.822], [2.91, 10.25, 20.944], [9.881, 0.325, 23.114], [4.586, 3.933, 20.393], [6.382, 7.008, 24.64], [9.884, 7.01, 24.64], [4.64, 9.414, 22.629], [4.631, 4.162, 22.633], [2.883, 0.325, 23.114], [0.621, 2.473, 17.474], [3.076, 9.059, 15.343], [1.133, 1.437, 22.831], [4.808, 9.514, 20.528], [4.635, 8.159, 24.213], [9.857, 0.189, 20.932], [2.884, 9.452, 24.582], [8.134, 2.909, 24.21], [6.353, 1.722, 18.615], [6.453, 2.903, 20.336], [8.134, 4.167, 22.628], [6.388, 1.758, 24.638], [8.133, 8.159, 24.215], [9.882, 4.202, 24.585], [6.386, 0.322, 23.113], [4.651, 5.362, 18.95], [2.89, 5.376, 20.921], [9.958, 6.701, 18.97], [8.084, 9.577, 20.566], [5.157, 0.009, 18.843], [1.134, 2.91, 24.218], [3.417, 6.606, 14.45], [2.885, 5.572, 23.118], [9.879, 9.452, 24.586], [4.203, 7.911, 19.46], [8.063, 5.688, 19.043], [1.05, 8.149, 12.127], [6.404, 2.385, 16.705], [7.663, 7.685, 15.106], [1.138, 0.448, 18.925], [5.105, 1.312, 15.287], [7.865, 9.113, 16.804], [2.663, 6.519, 12.494], [8.245, 2.873, 18.513], [3.569, 0.884, 16.818], [2.193, 9.956, 13.517], [4.423, 9.155, 17.175], [3.138, 3.851, 13.137], [9.145, 8.084, 13.198], [6.554, 8.203, 20.562], [7.862, 3.555, 12.791], [5.594, 2.738, 12.96], [9.258, 0.953, 16.552], [8.364, 3.305, 16.174], [0.939, 5.246, 13.263], [9.662, 6.412, 15.045]]}, "structure_after_r2SCAN": {"cell_angstrom": [10.5, 10.5, 30.0], "elements": "O O O O O O O O O O Si O O Si O Si O Si Si Si O O Si O Si Si O O O O O O O O O Si Si Si Si O O O O Si Si Si Si O O O O O O Si O Si Si Si O Si Si O O O Si O O O O O O O O O Hf O O Hf O O O O Hf Hf O Hf Hf O O O O O O O Hf Hf Hf O O O Hf O O O O Hf O O O O O Hf Hf O O O O Hf O O O Hf Hf O O Hf Hf O O O Hf O Hf O O Hf Hf O Hf O Hf O O O O O O O Tb Tb Tb O O Tb Tb O O O Tb O O Tb O Tb", "tags": "11111101011001100110110011000111111010000000110010101101010001010100000021221212222211112112111112211221111222121222221121212211222221111121221111111111111111111111", "positions_angstrom": [[1.443, 8.206, 19.283], [6.444, 9.212, 12.967], [9.471, 9.776, 11.1], [1.201, 0.628, 10.562], [9.45, 4.504, 11.456], [1.04, 3.264, 14.716], [4.453, 9.65, 7.12], [8.672, 2.312, 14.09], [8.537, 1.467, 6.672], [9.067, 7.081, 10.884], [5.352, 9.188, 11.74], [7.376, 3.233, 5.359], [0.946, 4.693, 7.36], [1.059, 3.925, 16.216], [5.692, 0.07, 10.914], [6.876, 3.673, 9.282], [5.668, 2.308, 6.884], [3.916, 2.647, 12.575], [1.732, 2.206, 10.704], [7.638, 4.477, 6.4], [7.371, 4.835, 10.308], [6.978, 2.138, 9.855], [7.037, 1.801, 6.144], [3.736, 7.984, 9.179], [1.39, 3.884, 13.23], [10.411, 10.312, 9.898], [4.227, 7.091, 6.772], [0.634, 2.072, 6.952], [2.06, 8.692, 7.254], [0.328, 0.536, 14.103], [2.58, 4.01, 16.78], [4.01, 5.996, 10.862], [8.347, 10.268, 14.434], [0.972, 2.84, 12.01], [3.822, 9.01, 12.202], [10.15, 5.696, 7.384], [9.86, 8.266, 11.654], [1.544, 3.213, 7.69], [5.978, 0.838, 9.531], [6.539, 0.26, 5.767], [0.088, 8.867, 9.086], [5.784, 6.479, 8.749], [7.687, 3.846, 7.898], [4.573, 2.698, 8.009], [7.763, 8.879, 13.789], [4.814, 7.006, 9.945], [0.469, 8.68, 7.504], [9.09, 5.178, 6.259], [5.817, 7.942, 10.823], [5.279, 3.87, 8.924], [3.474, 1.373, 13.51], [10.352, 9.984, 6.728], [3.314, 2.29, 11.089], [9.436, 0.984, 14.683], [9.738, 0.863, 8.859], [2.672, 7.73, 15.25], [5.798, 6.813, 7.142], [8.941, 5.548, 10.377], [4.536, 1.378, 8.965], [9.944, 0.983, 7.258], [3.575, 8.362, 7.59], [2.969, 7.452, 16.861], [6.461, 5.6, 6.313], [1.137, 7.827, 14.765], [6.073, 9.755, 6.983], [10.356, 5.005, 16.234], [9.519, 5.755, 8.877], [6.605, 8.215, 6.831], [3.15, 3.108, 7.349], [6.627, 10.364, 8.399], [1.504, 2.949, 9.277], [10.481, 7.232, 6.987], [4.642, 1.879, 22.568], [8.156, 4.97, 14.378], [1.14, 8.6, 23.958], [1.137, 9.854, 22.374], [8.071, 0.535, 18.592], [6.388, 6.016, 22.857], [6.049, 10.405, 15.867], [1.142, 7.129, 22.57], [6.388, 4.641, 24.327], [8.136, 9.856, 22.375], [9.889, 6.018, 22.857], [4.641, 3.349, 23.959], [6.404, 8.249, 17.56], [1.084, 4.526, 20.314], [9.8, 1.789, 18.597], [9.868, 5.808, 20.716], [8.139, 7.132, 22.567], [9.543, 8.696, 19.824], [4.555, 2.956, 18.594], [1.143, 4.603, 22.378], [6.418, 0.641, 20.803], [10.011, 3.268, 20.071], [2.852, 6.817, 18.732], [1.066, 9.94, 20.179], [2.694, 2.33, 17.945], [2.891, 2.201, 24.385], [2.889, 4.642, 24.336], [9.594, 7.818, 17.022], [8.166, 4.503, 20.126], [9.885, 2.203, 24.385], [2.891, 7.453, 24.385], [6.357, 5.734, 20.748], [2.584, 3.282, 19.926], [6.202, 7.057, 19.069], [1.084, 5.712, 18.663], [6.389, 9.893, 24.333], [8.14, 1.884, 22.559], [4.64, 7.131, 22.566], [2.918, 10.642, 20.692], [9.887, 0.766, 22.858], [4.58, 4.301, 20.157], [6.388, 7.45, 24.384], [9.889, 7.452, 24.383], [4.646, 9.856, 22.372], [4.637, 4.604, 22.376], [2.889, 0.767, 22.857], [0.57, 2.835, 17.379], [3.216, 9.286, 15.109], [1.138, 1.879, 22.574], [4.811, 9.892, 20.277], [4.641, 8.6, 23.957], [9.852, 0.612, 20.656], [2.89, 9.894, 24.326], [8.139, 3.35, 23.954], [6.367, 2.076, 18.442], [6.453, 3.331, 20.121], [8.14, 4.608, 22.372], [6.394, 2.2, 24.382], [8.139, 8.601, 23.958], [9.888, 4.644, 24.329], [6.392, 0.764, 22.857], [4.661, 5.711, 18.713], [2.891, 5.779, 20.688], [9.999, 7.083, 18.747], [8.066, 9.941, 20.327], [5.189, 0.348, 18.61], [1.139, 3.352, 23.962], [3.505, 6.742, 14.325], [2.89, 6.014, 22.862], [9.884, 9.894, 24.33], [4.229, 8.271, 19.22], [8.085, 6.083, 18.808], [0.944, 8.215, 11.91], [6.422, 2.702, 16.545], [7.683, 7.916, 15.059], [1.162, 0.801, 18.713], [5.092, 1.622, 15.104], [7.954, 9.497, 16.629], [2.621, 6.654, 12.392], [8.265, 3.216, 18.348], [3.558, 1.157, 16.662], [2.105, 10.051, 13.338], [4.479, 9.449, 16.954], [3.038, 3.97, 13.059], [9.067, 8.184, 13.082], [6.555, 8.584, 20.346], [7.769, 3.771, 12.669], [5.494, 2.887, 12.911], [9.27, 1.205, 16.338], [8.418, 3.552, 15.989], [0.882, 5.398, 13.187], [9.719, 6.699, 14.874]]}, "notes_on_the_results": {"known_limit": "Where our DFT code holds a lanthanide's 4f shell in the core, it uses pslibrary's PAW files with an added f projector. That projector was set by agreement with VASP, so a repeat in VASP isn't wholly independent. "}, "run_times": ["melt and quench of 2 cells with the learned potential PET-MAD, 64 runs (164 atoms): 2,140 to 5,360 s each on 4 vCPUs (AMD EPYC, Intel Xeon).", "r²SCAN relaxation in our DFT code, 128 runs (164 atoms): 125 to 1,209 s each on 16 vCPUs (AMD EPYC, Intel Xeon).", "HSE06 single point in our DFT code, 4 runs (164 atoms): 485 to 1,834 s each on 16 vCPUs (AMD EPYC, Intel Xeon)."]}